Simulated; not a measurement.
{"formula": "Mg2NiO4", "space_group": "Imma", "property": "surface energy and band edges", "of": {"face": "(1 1 0)", "terminations": ["MgNiO4, with Mg at 1.02 Å beneath it as cut", "Mg, with MgNiO4 at 1.02 Å beneath it as cut"]}, "method": {"name": "r²SCAN+U (U = 2.4 eV on Ni) on a slab", "program": "dft"}, "notes": ["The cut breaks 11.7 Mg–O (1.90 to 2.04 Å) and 5.8 Ni–O (1.91 Å) bonds per nm², for the two new faces together.", "The slab's two sides differ, so its energy and stress are their means, and any pair of numbers is in the order of the terminations.", "With a U, the d or f electrons at a face may have several states, and no other was sought.", "The slab is bare and stoichiometric. A learned potential (PET-OMat) chose its cut.", "The remaining notes are on the crystal's structure and ground state.", "In a compound of low-spin Fe, Co or Ni without moments, the gap in r²SCAN+U can be too wide as well as too narrow."], "caution": "Some of these results are doubtful; see the notes after them.", "structure": {"cell": {"a": 5.778, "b": 5.806, "c": 8.367}, "sites": [["Mg", "4a", 0, 0, 0], ["Mg", "4e", 0, 0.25, 0.6069], ["Ni", "4c", 0.25, 0.25, 0.25], ["O", "8h", 0, 0.0339, 0.2494], ["O", "8i", 0.2349, 0.25, 0.0271]], "relaxed_in": "r²SCAN+U (U = 2.4 eV on Ni)", "starting_structure": "a guess, made by putting other elements into another crystal's structure, and relaxing or resizing it with learned potentials", "slab": {"atoms": 70, "thickness_A": 20.5, "surface_cell": {"a": 5.85, "b": 5.85, "gamma": 91.2}}}, "values": {"mean_surface_energy_J_per_m2": null, "ionisation_energy_eV": null, "electron_affinity_eV": null}, "ground_state": {"method": "r²SCAN+U", "program": "dft", "energy_above_hull_meV_per_atom": 95, "magnetic_order": "none"}, "notes_on_the_results": {"notes": ["As cut, the slab has an electric field inside, from a polar cut or from charge that passes between its sides, and it wasn't relaxed. Another termination of this face needn't have one. Such a field tilts a slab's levels, and makes its energy depend on its thickness. So its figures are unreliable, and none is given as a value."], "on_the_method": {"known_error": "None applies, since it gives no value."}}, "run_times": {"this_property": ["The learned potential PET-OMat, first guess at the structure, which DFT may not use (14 atoms): 10 s on 4 vCPUs (AMD EPYC).", "The learned potential PET-OMat, screening and relaxations of candidate slabs, 3 runs (at most 128 atoms): from 81 s (1 face) to 13 min (12 faces) on 16 vCPUs (AMD EPYC), summing to 17 min.", "r²SCAN+U single point, 14 runs: from 10 s (28 atoms, 144 k-points) to 5.9 min (112 atoms, 60 k-points, cell with vacuum) on 16 vCPUs (AMD EPYC), summing to 24 min.", "r²SCAN+U single point, 3 runs (14 atoms): from 24 s to 37 s (both of those: 225 k-points) on 4 vCPUs (AMD EPYC), summing to 94 s.", "r²SCAN+U relaxation in a fixed cell, 2 runs (9 k-points, cell with vacuum): 81 s (84 atoms, 10 steps) and 2.1 min (140 atoms, 6 steps) on 16 vCPUs (AMD EPYC).", "r²SCAN+U single point with band energies (140 atoms, 16 k-points, bands at 16 k-points, cell with vacuum): 4.0 min on 16 vCPUs (AMD EPYC).", "r²SCAN+U single point with band energies (14 atoms, 5×5×5 k-mesh, bands at 1 k-point): 13 s on 4 vCPUs (AMD EPYC).", "HSE06 single point with band energies (14 atoms, 5×5×5 k-mesh, bands at 4 k-points): 23 s on 16 vCPUs (AMD EPYC).", "HSE06 single point (84 atoms, 4 k-points, cell with vacuum): 2.1 min on 16 vCPUs (AMD EPYC).", "Together these used 14 vCPU-hours.", "These runs were for 5 cuts of its faces together."]}}